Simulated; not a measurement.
{"formula": "W2Al3Ge", "space_group": "P1", "property": "orbital make-up of the electronic states", "method": {"name": "r²SCAN, with Löwdin's projections of the states", "program": "our DFT code", "known_error": "In our tests on 61 crystals, our DFT code and VASP agreed within 0.05 eV on a centre and 1 point on a share nine times in ten, but another choice of orbitals often changes a share by 10 to 60% of itself, and typically moves a centre by 0.1 eV, or by 0.3 for an early metal's d and 0.7 for a metal's p."}, "notes": ["Our DFT code projects the states on free atoms' orbitals, made orthogonal by Löwdin's method, and our own script averages over energy, so counts and shares are approximate.", "A shell's centre is the mean energy of the middle 80% of its filled states, over all its element's atoms, and its marks are the means around their 10% and 90% points. Its count includes its share of the bonds, so a formally empty shell has one too.", "Energies are from the Fermi level, and states are counted down to −17 eV. A shell may have gaps between its marks, so its centre is a mean and needn't be a level. Weight in a distant band can pull a mark far out, and the centre too.", "Densities of states are of both spins, and are converged to about 5%, except beside narrow peaks and in dips. Those at the Fermi level are averaged over about 0.1 eV, so beside a steep edge they take in its tail.", "The rest of the states lies in shells that aren't named, such as most elements' outer s, or in no orbital, as between the atoms. Most metals' empty p shells aren't projected on, so their neighbours' counts and shares take in part of that weight.", "These states are calculated without spin–orbit coupling, which would split W 5d."], "structure": {"cell": {"a": 4.825, "b": 4.837, "c": 13.36, "alpha": 90.49, "beta": 90.79, "gamma": 60.06}, "sites": [["W", "1a", 0, 0, 0], ["W", "1a", -0.0056, 0.4479, 0.8399], ["W", "1a", 0.5428, 0.4457, 0.6688], ["W", "1a", 0.5663, 0.4425, 0.1713], ["W", "1a", 0.9561, 0.4428, 0.3359], ["W", "1a", 0.9639, 0.0157, 0.5039], ["Al", "1a", 0.211, 0.1132, 0.6698], ["Al", "1a", 0.2347, 0.1053, 0.1712], ["Al", "1a", 0.2865, 0.7807, 0.3365], ["Al", "1a", 0.3404, 0.3199, 0.0049], ["Al", "1a", 0.3028, 0.3365, 0.5026], ["Al", "1a", 0.334, 0.788, 0.835], ["Al", "1a", 0.6237, 0.1072, 0.3356], ["Al", "1a", 0.8746, 0.7775, 0.6705], ["Al", "1a", 0.8986, 0.7812, 0.1699], ["Ge", "1a", 0.6344, 0.6773, 0.5027], ["Ge", "1a", 0.6606, 0.1179, 0.8346], ["Ge", "1a", 0.6672, 0.6622, 0.0054]], "relaxed_in": "r²SCAN", "starting_structure": "a calculated one from the Materials Project"}, "values": {"filled_shells": {"W 5d": {"electrons_per_atom": 5.3, "centre_eV": -2.44, "lower_mark_eV": -5.6, "upper_mark_eV": -0.8}, "Al 3p": {"electrons_per_atom": 2.1, "centre_eV": -4.02, "lower_mark_eV": -9.2, "upper_mark_eV": -1.1}, "Ge 4s": {"electrons_per_atom": 1.2, "centre_eV": -9.08, "lower_mark_eV": -11.6, "upper_mark_eV": -3.1}, "Ge 4p": {"electrons_per_atom": 2.8, "centre_eV": -4.2, "lower_mark_eV": -7.8, "upper_mark_eV": -1.3}}, "states_at_the_fermi_level_per_eV_per_atom": 0.23, "mean_states_per_eV_per_atom_in_ranges_from_the_fermi_level": {"−1.5 to 0 eV": 0.53, "−0.3 to 0 eV": 0.29, "0 to 0.3 eV": 0.28, "0 to 1.5 eV": 0.33}, "shares_at_the_fermi_level_percent": {"W 5d": 68, "Al 3p": 18, "Ge 4p": 4, "Ge 4s": 1, "the rest": 9}, "states_at_the_fermi_level_per_eV_per_atom_of_its_element": {"W 5d": 0.46, "Al 3p": 0.081, "Ge 4s": 0.015, "Ge 4p": 0.053}}, "ground_state": {"method": "r²SCAN", "program": "our DFT code", "energy_above_hull_meV_per_atom": 48, "magnetic_order": "none"}, "notes_on_the_results": {"notes": ["Within 1.5 eV of the Fermi level the density of states, per eV and atom and averaged over about 0.1 eV, is highest (0.92) at the lower end of that range. Within 1.5 eV of the Fermi level it is lowest (0.049) at the upper end of that range."]}, "run_times": {"this_property": ["Our DFT code, r²SCAN single point with density of states (18 atoms, 243 k-points, 1,280-point k-mesh for the density of states): 3.5 min on 16 vCPUs (AMD EPYC)."]}}